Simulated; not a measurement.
{"formula": "ThSn2", "space_group": "Cmcm", "property": "optical response and colour of a metal", "method": {"name": "r²SCAN", "program": "dft", "known_error": "In our tests on 21 metals, its reflectance near 633 nm missed the measured one by 4 percentage points in the median, but by 19 to 28 in copper, TiN and AuAl₂, and in an earlier test by 38 in VN."}, "notes": ["The spectrum is that of independent particles, without local fields or spin–orbit coupling. The free electrons' damping isn't calculated, but taken as 0.1 eV. The transitions between bands are smeared by 0.1 eV, and their lifetimes, which would smooth peaks and dips, are left out.", "A reflectance is a flat surface's at normal incidence, and the colour is that of its mirror reflection in daylight. They and ε are means over polarisations. The film is free-standing and has that mean ε, and the sunlight is AM1.5G. The sphere is far smaller than the wavelength, and a value for a range is a mean over photon energy. The dip is the lowest clear local minimum from 390 to 750 nm, and its place is only rough.", "The lowest plasmon is taken as the first energy at which ε₁ rises through zero with an ε₂ under 2, or under 5 if that zero is sharp. The strongest peak of energy loss can lie far higher. Over 8 eV ε₁ often grazes zero, so the plasmon can be many eV wide, and another zero could have counted. Its energy hasn't been tested against measurement."], "structure": {"cell": {"a": 4.492, "b": 17.429, "c": 4.384}, "sites": [["Th", "4c", 0, 0.105, 0.25], ["Sn", "4c", 0, 0.4419, 0.25], ["Sn", "4c", 0, 0.7497, 0.25]], "relaxed_in": "r²SCAN", "starting_structure": "a measured one from the Crystallography Open Database"}, "values": {"unscreened_plasma_energy_of_free_electrons_eV": 3.06, "least_unscreened_plasma_energy_over_polarisations_eV": 2.16, "polarisation_of_plasmon_and_onset": "along c", "lowest_plasmon_eV": 13.98, "interband_onset_eV": null, "reflectance_percent": {"450 nm": 49, "550 nm": 52, "633 nm": 55, "650 nm": 55}, "permittivity_at_633_nm": {"ε1": 0.15, "ε2": 22}, "dip_in_reflectance": {"wavelength_nm": 440, "reflectance_percent": 48}, "interband_ε2": {"0.5 eV": 64, "0.75 eV": 49, "1 eV": 42, "1.25 eV": 35, "1.5 eV": 25, "2 eV": 21, "3 eV": 16, "5 eV": 10}, "colour_CIELAB": {"L*": 78, "a*": 1, "b*": 3, "C*": 3}, "sunlight_absorbed_by_an_opaque_piece_percent": 41, "daylight_through_a_10_nm_film_percent": 23, "width_of_hyperbolic_range_eV": 0.0, "absorption_of_a_small_sphere_in_water_um2_per_um3": {"400 to 700 nm": 14, "700 to 1350 nm": 4.7}, "mean_interband_ε2_from_800_to_2500_nm": 41}, "ground_state": {"method": "r²SCAN", "program": "dft", "energy_above_hull_meV_per_atom": 0, "magnetic_order": "none"}, "notes_on_the_results": {"notes": ["The free electrons' plasma energy is 3.06 eV (3.4 along a, 2.2 along b and 3.4 along c). The plasmon is given for light polarised along c, where the crystal conducts best. That polarisation's ε₁ first rises through zero at 2.26 eV, but with an ε₂ of 16 that is too damped to count as a plasmon. The lowest zero that is sharp, or has little loss, is the plasmon at 13.98 eV.", "For light polarised along c, the ε₂ of the transitions between bands is already over 1 at 0.3 eV, the lowest energy that is looked at, so no onset is given. A clear window, in which it stays under 1 just above the plasmon, is looked for only where the plasmon lies under 5 eV.", "At 633 nm, by axis, ε is 1.0 + 20i along a, 2.9 + 26i along b and −3.5 + 19i along c. Depending on the polarisation, it reflects 53% along a, 56% along b and 56% along c, a contrast of 3 points.", "The absorption of a small sphere of it in water has no strong, clear peak between 0.5 and 5 eV, but rises to 50 μm² per μm³ by 5 eV. The sphere's plasmon needs ε₁ near −3.5 and a small ε₂.", "From 0.3 eV, the lowest energy that is looked at, to 2.34 eV, ε₁ is negative for one polarisation and positive for another, and that is the widest of several such stretches. But to count as hyperbolic it has to be larger in size than ε₂ in both, and no such range is 0.05 eV wide. Within that stretch it comes nearest at 0.38 eV, where ε is −51 + 124i along a, 17 + 38i along b and −47 + 127i along c."]}, "run_times": {"this_property": ["r²SCAN single point with independent-particle optics (6 atoms, 384 k-points, 72 empty bands): 53 min on 4 vCPUs (AMD EPYC)."]}}